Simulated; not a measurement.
{"material": "WIr₃ on InAs(001)", "family": "metallic compounds on III–V and II–VI semiconductors", "design": {"semiconductor": "InAs", "face": "(001)", "contact": "WIr3"}, "name": "WIr₃ on InAs(001)", "semiconductor": "InAs", "semiconductor_face": "(001)", "contact": "WIr3", "contact_structure": "relaxed from COD 1538094", "contact_space_group": "P6_3/mmc", "spin": "none, so any magnetic order is left out", "terminating_element": null, "segregated_element": null, "method": "Periodic cells of alternating semiconductor and contact, each with two interfaces and its own orientation of the contact, which takes the strain. The learned potential PET-MAD chose each cell's endings and arrangement. Our DFT code then relaxed all but the semiconductor's middle in r²SCAN (PAW, 480 eV). A barrier joins r²SCAN's Fermi level to the bulk's HSE06 band edges through the electrostatic potential in that middle, with spin–orbit coupling in the valence edge. It and the interface energy are means of the cell's two interfaces. The interface energy is against the bulk semiconductor and the strained contact, whose strain energy is the learned potential's, at the chemical potentials given, which are in the middle of any range that is left free, and against the pure element for any added atoms. That with no reservoir has each cell at the potentials that favour it least, of those that the two crystals allow. A relaxation has settled once its forces are under 0.12 eV/Å and the next step promises under 0.03 eV, or once they are under 0.35 eV/Å and two steps have gained under 0.03 eV.", "check_against_measurements": {"summary": "This method failed its comparison with measurements on such contacts. Against 47 published barriers of cleanly laid contacts on III–V crystals, nearly all pure metals and two on an antimony-covered face, it was 0.30 eV off (root mean square), and 0.19 eV too low on average. The difference between two contacts on one crystal was 0.22 eV off, which is worse than the 0.17 eV of predicting none, though the difference between two semiconductors under one metal did beat that. These compounds, the ordered alloys and interface energies are unchecked. So these values are this method's, and aren't known to be a real contact's.", "properties": {}}, "notes": ["with one cell, the barrier is that of the arrangement found, and another search could give a different one", "arsenic's chemical potential is against its layers as r²SCAN relaxed them, which lie much further apart than in grey arsenic", "every interface is clean and at 0 K; the search lets the outer 3 to 4 Å of each crystal mix, which for a reactive metal can take up most or all of the contact, as that may be only 11 Å thick", "the search is short and can miss the lowest arrangement, and the barriers have no image lowering or band bending", "the k-mesh is shifted to leave out the zone's centre, so states at a band's very edge aren't sampled; a negative barrier means that the Fermi level lies in the band, and its size is rough", "VASP supplied the band edges' small steps from the k-mesh to the true extrema, and the spin–orbit shift"], "caution": "Some of these results are doubtful; see the notes after them.", "electron_barrier_eV": -0.29, "hole_barrier_eV": 0.54, "hse06_band_gap_eV": 0.25, "interface_energy_J_per_m2": 1.33, "interface_energy_with_no_reservoir_J_per_m2": 1.7, "values_are": "means over the cells", "cells_without_a_result": 0, "barrier_standard_error_eV": 0.14, "barrier_standard_error_is": "from the 0.14 eV by which such a contact's cells usually scatter", "chemical_potentials_against_the_elements_eV": {"In": -0.39, "As": -0.39, "W": -0.73, "Ir": -0.24}, "cells": [{"contact_face": "(11-21)", "contact_strains_percent": [1.2, -6.9], "area_angstrom2": 93.3, "formula": "As45In41Ir65W18", "electron_barrier_eV": -0.29, "hole_barrier_eV": 0.54, "interface_energy_J_per_m2": 1.33, "rough_electron_barriers_at_the_semiconductors_upper_and_lower_faces_from_the_field_in_its_middle_eV": [-0.17, -0.41], "k_mesh": [4, 4, 1], "largest_force_eV_per_angstrom": 0.108, "relaxation_settled": true, "thickest_mixed_layer_angstrom": 0.1, "contact_atoms": 83, "contact_atoms_over_3.6_angstrom_from_the_semiconductors": 49, "structure_from_the_learned_potential": {"lattice_angstrom": [[4.319, 8.638, 0.0], [-8.638, 4.319, 0.0], [-0.083, -5.037, 38.265]], "species": ["Ir", "Ir", "Ir", "Ir", "Ir", "W", "W", "Ir", "Ir", "W", "Ir", "W", "Ir", "Ir", "Ir", "Ir", "Ir", "Ir", "Ir", "Ir", "Ir", "As", "In", "As", "As", "As", "As", "In", "In", "In", "In", "In", "As", "As", "As", "As", "As", "In", "In", "In", "In", "In", "As", "As", "As", "As", "As", "In", "In", "In", "In", "In", "As", "As", "As", "As", "As", "In", "In", "In", "In", "In", "As", "As", "As", "As", "As", "In", "In", "In", "In", "In", "As", "As", "As", "As", "As", "In", "In", "In", "In", "In", "As", "As", "As", "As", "As", "In", "In", "In", "In", "In", "As", "As", "As", "As", "As", "In", "In", "In", "In", "In", "As", "As", "As", "As", "As", "Ir", "Ir", "Ir", "Ir", "Ir", "Ir", "Ir", "Ir", "Ir", "Ir", "Ir", "W", "W", "Ir", "W", "W", "Ir", "Ir", "Ir", "Ir", "Ir", "Ir", "Ir", "Ir", "Ir", "Ir", "W", "W", "Ir", "Ir", "Ir", "Ir", "Ir", "Ir", "W", "W", "Ir", "Ir", "Ir", "Ir", "Ir", "Ir", "W", "W", "Ir", "Ir", "Ir", "Ir", "Ir", "Ir", "W", "W", "Ir", "Ir", "Ir", "Ir", "Ir", "Ir", "W", "W", "Ir", "Ir"], "cartesian_positions_angstrom": [[-7.088, 4.472, -16.456], [-0.645, 6.658, -16.443], [-0.248, 1.998, -16.389], [-2.422, 8.504, -16.364], [-2.823, 2.315, -16.292], [1.861, 6.364, -16.26], [-4.565, 4.206, -16.246], [-5.004, 8.802, -16.295], [3.608, 8.242, -15.248], [-3.338, 10.625, -15.189], [-2.854, 6.092, -15.123], [-1.155, 4.144, -15.14], [0.991, 8.532, -15.131], [1.34, 3.926, -15.102], [-0.865, 10.464, -15.06], [-5.5, 6.342, -14.996], [-3.399, 3.641, -13.932], [2.949, 5.894, -13.946], [0.109, 6.118, -13.934], [-1.461, 1.726, -13.881], [-6.76, 4.076, -13.819], [-4.394, 8.231, -13.762], [-1.606, 8.1, -13.465], [0.924, 2.133, -13.408], [0.496, 9.996, -13.017], [-4.814, 5.218, -12.855], [3.936, 7.948, -12.843], [-1.548, 4.978, -12.266], [1.547, 6.276, -11.651], [-2.169, 11.156, -11.581], [-1.761, 1.825, -11.178], [-6.487, 6.509, -10.977], [-2.15, 8.726, -10.436], [-2.076, 4.121, -9.867], [2.086, 8.294, -9.863], [2.173, 4.475, -9.821], [-6.526, 4.295, -9.64], [-0.17, 8.698, -8.571], [-4.119, 8.692, -8.585], [0.032, 4.342, -8.272], [-4.282, 4.326, -8.285], [4.197, 8.527, -8.248], [0.001, 10.749, -6.889], [-4.276, 6.569, -6.935], [-4.302, 10.676, -6.839], [-0.016, 2.128, -6.854], [-0.035, 6.575, -6.904], [2.16, 6.478, -5.344], [-2.16, 2.16, -5.344], [-2.16, 6.478, -5.344], [-2.16, 10.797, -5.344], [-6.478, 6.478, -5.344], [2.16, 8.638, -3.818], [-2.16, 4.319, -3.818], [-2.16, 8.638, -3.818], [-6.478, 4.319, -3.818], [2.16, 4.319, -3.818], [-4.319, 8.638, -2.29], [0.0, 0.0, -2.29], [0.0, 4.319, -2.29], [0.0, 8.638, -2.29], [-4.319, 4.319, -2.29], [-4.319, 10.797, -0.764], [0.0, 2.16, -0.764], [0.0, 6.478, -0.764], [-4.319, 2.16, -0.764], [-4.319, 6.478, -0.764], [-2.16, 6.478, 0.764], [-2.16, 10.797, 0.764], [-6.478, 6.478, 0.764], [2.16, 6.478, 0.764], [-2.16, 2.16, 0.764], [-2.16, 8.638, 2.29], [-6.478, 4.319, 2.29], [2.16, 4.319, 2.29], [2.16, 8.638, 2.29], [-2.16, 4.319, 2.29], [0.0, 4.319, 3.818], [0.0, 8.638, 3.818], [-4.319, 4.319, 3.818], [-4.319, 8.638, 3.818], [4.319, 8.638, 3.818], [0.0, 6.478, 5.344], [-4.319, 2.16, 5.344], [-4.319, 6.478, 5.344], [-4.319, 10.797, 5.344], [0.0, 2.16, 5.344], [-6.478, 6.545, 6.856], [2.161, 6.433, 6.905], [-2.159, 2.214, 6.864], [-2.145, 6.413, 6.873], [-2.176, 10.797, 6.818], [-2.06, 8.634, 8.298], [-6.675, 4.346, 8.304], [2.219, 8.67, 8.36], [-2.017, 4.299, 8.532], [2.034, 4.29, 8.539], [-4.422, 4.246, 9.608], [-4.26, 8.595, 9.768], [0.11, 8.66, 9.902], [-0.079, 0.603, 10.062], [0.048, 4.062, 10.566], [3.048, 6.888, 11.288], [-2.812, 10.816, 11.337], [-5.178, 6.344, 11.369], [-2.155, 6.341, 11.385], [-3.435, 2.264, 11.448], [-1.164, 2.003, 12.281], [-3.186, 8.468, 12.284], [-5.232, 3.795, 12.263], [-7.261, 5.738, 12.278], [-0.558, 7.898, 12.347], [1.258, 5.858, 12.392], [-5.528, 7.762, 13.444], [2.776, 7.944, 13.435], [-3.71, 5.858, 13.419], [-1.146, 5.471, 13.516], [-3.273, 11.978, 13.497], [-1.507, 10.075, 13.511], [0.546, 3.601, 13.501], [1.029, 9.817, 13.635], [-6.001, 5.216, 14.561], [0.508, 7.358, 14.642], [-3.843, 9.532, 14.686], [-2.059, 7.671, 14.682], [0.067, 1.168, 14.686], [-1.704, 3.066, 14.73], [-4.242, 3.389, 14.748], [2.251, 5.518, 14.804], [-4.347, 7.064, 15.858], [2.147, 9.212, 15.968], [-0.39, 9.54, 15.923], [-6.89, 7.37, 15.871], [-2.569, 5.239, 15.867], [-4.732, 11.696, 15.844], [-0.036, 4.897, 15.96], [-2.196, 11.382, 15.916], [-5.219, 9.244, 17.109], [-3.067, 2.795, 17.111], [-4.853, 4.626, 17.09], [1.641, 6.774, 17.136], [-2.694, 8.931, 17.069], [-0.534, 2.462, 17.08], [-0.902, 7.107, 17.122], [-7.392, 4.945, 17.104], [1.134, 4.318, 18.316], [-1.012, 10.792, 18.318], [-3.554, 11.106, 18.311], [-1.406, 4.639, 18.318], [-5.724, 6.81, 18.292], [0.779, 8.971, 18.328], [-3.196, 6.474, 18.286], [3.311, 8.626, 18.337], [0.279, 6.518, 19.532], [-6.206, 4.353, 19.497], [0.647, 1.881, 19.501], [-1.501, 8.357, 19.499], [2.813, 6.186, 19.541], [-3.673, 4.022, 19.532], [-4.048, 8.664, 19.492], [-1.903, 2.183, 19.491], [-2.012, 5.886, 20.675], [-4.156, 12.365, 20.705], [1.926, 8.368, 20.742], [-4.57, 6.204, 20.711], [-0.23, 4.064, 20.782], [-2.378, 10.531, 20.739], [-6.34, 8.073, 20.702], [0.154, 10.234, 20.781]]}, "structure_relaxed_in_r2scan": {"lattice_angstrom": [[4.319, 8.638, 0.0], [-8.638, 4.319, 0.0], [-0.053, -5.037, 38.26]], "species": ["Ir", "Ir", "Ir", "Ir", "Ir", "W", "W", "Ir", "Ir", "W", "Ir", "W", "Ir", "Ir", "Ir", "Ir", "Ir", "Ir", "Ir", "Ir", "Ir", "As", "In", "As", "As", "As", "As", "In", "In", "In", "In", "In", "As", "As", "As", "As", "As", "In", "In", "In", "In", "In", "As", "As", "As", "As", "As", "In", "In", "In", "In", "In", "As", "As", "As", "As", "As", "In", "In", "In", "In", "In", "As", "As", "As", "As", "As", "In", "In", "In", "In", "In", "As", "As", "As", "As", "As", "In", "In", "In", "In", "In", "As", "As", "As", "As", "As", "In", "In", "In", "In", "In", "As", "As", "As", "As", "As", "In", "In", "In", "In", "In", "As", "As", "As", "As", "As", "Ir", "Ir", "Ir", "Ir", "Ir", "Ir", "Ir", "Ir", "Ir", "Ir", "Ir", "W", "W", "Ir", "W", "W", "Ir", "Ir", "Ir", "Ir", "Ir", "Ir", "Ir", "Ir", "Ir", "Ir", "W", "W", "Ir", "Ir", "Ir", "Ir", "Ir", "Ir", "W", "W", "Ir", "Ir", "Ir", "Ir", "Ir", "Ir", "W", "W", "Ir", "Ir", "Ir", "Ir", "Ir", "Ir", "W", "W", "Ir", "Ir", "Ir", "Ir", "Ir", "Ir", "W", "W", "Ir", "Ir"], "cartesian_positions_angstrom": [[-7.128, 4.459, -16.467], [-0.659, 6.665, -16.431], [-0.271, 2.025, -16.387], [-2.45, 8.519, -16.335], [-2.856, 2.338, -16.304], [1.841, 6.363, -16.218], [-4.6, 4.208, -16.278], [-5.034, 8.801, -16.356], [3.554, 8.251, -15.217], [-3.352, 10.686, -15.24], [-2.916, 6.064, -15.211], [-1.152, 4.184, -15.136], [0.964, 8.562, -15.14], [1.344, 3.921, -15.116], [-0.88, 10.502, -15.07], [-5.552, 6.283, -15.005], [-3.392, 3.676, -13.969], [3.046, 5.781, -13.98], [0.26, 6.101, -13.947], [-1.485, 1.776, -13.902], [-6.798, 4.08, -13.841], [-4.271, 8.095, -13.963], [-1.474, 8.069, -13.524], [0.915, 2.14, -13.381], [0.495, 10.054, -13.014], [-4.873, 5.159, -12.816], [3.959, 7.848, -12.828], [-1.567, 5.032, -12.324], [1.644, 6.196, -11.654], [-2.168, 11.158, -11.574], [-1.728, 1.847, -11.185], [-6.514, 6.545, -10.992], [-2.166, 8.706, -10.448], [-2.084, 4.159, -9.894], [2.099, 8.297, -9.884], [2.178, 4.464, -9.745], [-6.53, 4.324, -9.645], [-0.167, 8.713, -8.603], [-4.089, 8.695, -8.568], [-0.006, 4.357, -8.267], [-4.277, 4.328, -8.299], [4.187, 8.532, -8.258], [-0.001, 10.752, -6.885], [-4.279, 6.567, -6.919], [-4.303, 10.689, -6.825], [-0.017, 2.134, -6.848], [-0.034, 6.596, -6.894], [2.16, 6.478, -5.344], [-2.16, 2.16, -5.344], [-2.16, 6.478, -5.344], [-2.16, 10.797, -5.344], [-6.478, 6.478, -5.344], [2.16, 8.638, -3.818], [-2.16, 4.319, -3.818], [-2.16, 8.638, -3.818], [-6.478, 4.319, -3.818], [2.16, 4.319, -3.818], [-4.319, 8.638, -2.29], [0.0, 0.0, -2.29], [0.0, 4.319, -2.29], [0.0, 8.638, -2.29], [-4.319, 4.319, -2.29], [-4.319, 10.797, -0.764], [0.0, 2.16, -0.764], [0.0, 6.478, -0.764], [-4.319, 2.16, -0.764], [-4.319, 6.478, -0.764], [-2.16, 6.478, 0.764], [-2.16, 10.797, 0.764], [-6.478, 6.478, 0.764], [2.16, 6.478, 0.764], [-2.16, 2.16, 0.764], [-2.16, 8.638, 2.29], [-6.478, 4.319, 2.29], [2.16, 4.319, 2.29], [2.16, 8.638, 2.29], [-2.16, 4.319, 2.29], [0.0, 4.319, 3.818], [0.0, 8.638, 3.818], [-4.319, 4.319, 3.818], [-4.319, 8.638, 3.818], [4.319, 8.638, 3.818], [0.0, 6.478, 5.344], [-4.319, 2.16, 5.344], [-4.319, 6.478, 5.344], [-4.319, 10.797, 5.344], [0.0, 2.16, 5.344], [-6.479, 6.538, 6.88], [2.162, 6.41, 6.921], [-2.16, 2.196, 6.872], [-2.145, 6.416, 6.882], [-2.174, 10.792, 6.826], [-2.072, 8.633, 8.318], [-6.677, 4.329, 8.322], [2.243, 8.646, 8.354], [-2.008, 4.285, 8.518], [2.022, 4.283, 8.57], [-4.406, 4.233, 9.61], [-4.266, 8.576, 9.812], [0.118, 8.621, 9.918], [-0.081, 0.584, 10.107], [-0.017, 4.078, 10.602], [3.096, 6.904, 11.364], [-2.77, 10.81, 11.329], [-5.179, 6.314, 11.316], [-2.141, 6.325, 11.389], [-3.428, 2.227, 11.414], [-1.145, 1.985, 12.299], [-3.199, 8.473, 12.321], [-5.229, 3.791, 12.283], [-7.231, 5.761, 12.308], [-0.601, 7.921, 12.391], [1.248, 5.88, 12.408], [-5.542, 7.77, 13.472], [2.759, 7.937, 13.492], [-3.722, 5.881, 13.416], [-1.152, 5.504, 13.545], [-3.277, 12.0, 13.488], [-1.525, 10.104, 13.533], [0.553, 3.62, 13.488], [1.012, 9.828, 13.644], [-5.999, 5.231, 14.557], [0.507, 7.358, 14.641], [-3.85, 9.555, 14.722], [-2.061, 7.698, 14.698], [0.068, 1.176, 14.72], [-1.697, 3.07, 14.737], [-4.238, 3.416, 14.767], [2.249, 5.529, 14.833], [-4.356, 7.082, 15.881], [2.135, 9.231, 15.994], [-0.397, 9.57, 15.934], [-6.904, 7.373, 15.886], [-2.566, 5.247, 15.852], [-4.734, 11.716, 15.851], [-0.038, 4.911, 15.972], [-2.194, 11.418, 15.928], [-5.238, 9.256, 17.143], [-3.072, 2.816, 17.13], [-4.856, 4.647, 17.095], [1.637, 6.79, 17.15], [-2.7, 8.942, 17.057], [-0.534, 2.466, 17.079], [-0.905, 7.119, 17.113], [-7.397, 4.956, 17.124], [1.128, 4.342, 18.338], [-1.015, 10.794, 18.307], [-3.558, 11.115, 18.318], [-1.409, 4.648, 18.306], [-5.727, 6.823, 18.288], [0.781, 8.98, 18.322], [-3.191, 6.488, 18.276], [3.319, 8.642, 18.343], [0.282, 6.543, 19.523], [-6.21, 4.351, 19.477], [0.658, 1.897, 19.511], [-1.511, 8.369, 19.488], [2.817, 6.188, 19.555], [-3.675, 4.03, 19.524], [-4.045, 8.658, 19.482], [-1.887, 2.204, 19.492], [-1.993, 5.892, 20.656], [-4.142, 12.383, 20.706], [1.941, 8.392, 20.728], [-4.557, 6.207, 20.709], [-0.22, 4.077, 20.787], [-2.377, 10.55, 20.723], [-6.331, 8.079, 20.694], [0.155, 10.243, 20.719]]}}], "notes_on_the_results": {"notes": ["in cell 1 the two interfaces together are rich in the semiconductor's anions, as the search could choose among a face's endings and add atoms; a real contact with fewer to draw on could have another barrier", "at electron barriers under 0.11 eV the Fermi level is inside r²SCAN's own conduction band, whose electrons may hold the barrier up", "the search could add or remove atoms at the chemical potentials given, as if from a reservoir, and the interface energy includes what that gained; had the two crystals been their only source, with pure elements left over, the same cells would give 1.70 J/m², or less if those elements reacted in turn"]}, "run_times": ["structure search with the learned potential PET-MAD (169 atoms): 1,281 s on 16 vCPUs (AMD EPYC).", "r²SCAN relaxation in our DFT code (169 atoms): 517 s on 16 vCPUs (AMD EPYC).", "r²SCAN single point in our DFT code (169 atoms): 683 s on 60 vCPUs (AMD EPYC)."]}